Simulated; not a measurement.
{"formula": "Ca3Ga3NbSi2O14", "space_group": "P321", "property": "piezoelectric response", "method": {"name": "r²SCAN, from the Berry phases and stresses of strained cells, the Born charges and the vibrations at Γ, at 0 K", "program": "dft", "known_error": "In our tests of r²SCAN on three crystals like wurtzite, d₃₃ was 2 to 20% from the measured one, and a soft crystal's coefficients, or those whose electrons' and atoms' parts largely cancel, can be much further off."}, "notes": ["The coefficients are the independent ones of one domain, in Voigt's notation, with x along a and y in the plane of a and b. e is for a held strain, and d for a free crystal. Both change sign in the inverted crystal.", "The remaining notes are on the crystal's structure and ground state.", "In a wide-gap oxide of Ti, V, Nb, Ta, Mo or W, the gap in r²SCAN is typically 0 to 15% below the measured edge of absorption, by our tests."], "values": {"largest_longitudinal_e_C_per_m2": 0.21, "largest_longitudinal_d_pC_per_N": 2.6, "largest_shear_d_pC_per_N": 35.7, "size_of_hydrostatic_d_pC_per_N": 0.0, "largest_longitudinal_g_mV_m_per_N": 11.9, "largest_thickness_coupling_k2_percent": 0.2, "largest_shear_thickness_coupling_k2_percent": 5.0, "largest_clamped_film_e31f_C_per_m2": 1.32, "largest_harvesting_figure_GPa": 9.6, "e_C_per_m2": {"e11": -0.21, "e14": 1.1}, "d_pC_per_N": {"d11": -2.6, "d14": 35.5}, "elastic_constants_GPa": {"C11": 159, "C12": 76.8, "C13": 79.6, "C33": 228, "C44": 31.1, "C14": 0.1}}, "structure": {"cell": {"a": 8.097, "c": 4.98}, "sites": [["Ca", "3e", 0.4236, 0, 0], ["Ga", "3f", 0.7455, 0, 0.5], ["Nb", "1a", 0, 0, 0], ["Si", "2d", "1/3", "2/3", 0.4488], ["O", "2d", "1/3", "2/3", 0.7695], ["O", "6g", 0.0833, 0.225, 0.763], ["O", "6g", 0.1553, 0.6792, 0.3097]], "relaxed_in": "r²SCAN", "starting_structure": "a calculated one from the Materials Project"}, "ground_state": {"method": "r²SCAN", "program": "dft", "energy_above_hull_meV_per_atom": 10, "magnetic_order": "none"}, "notes_on_the_results": {"notes": ["The longitudinal e is largest in size along a, at −0.21 C/m². Of that, +0.08 comes from the electrons with the atoms held, and −0.29 from the atoms' shifts.", "A plate's most nearly longitudinal thickness vibration has a coupling k² of up to 0.2%, with the plate's normal along a. Along it, the static permittivity with the cell held is 20.4, and the stiffness against stretching is 159 GPa. A shear thickness vibration's k² is up to 5.0%, with the normal along (x, y, z) = (0.00, −0.79, 0.61). Its motion is along (x, y, z) = (1.00, 0.00, 0.00), with an e of 0.67 C/m² in size and a stiffness at zero field of 37.3 GPa. The static permittivity along that normal is 25.5.", "In a film that its substrate holds in the plane, the transverse coefficient e₃₁,f, which is the charge on its faces for a stretch in the plane, is up to 1.32 C/m² in size, with the film's normal along a. With that normal, e₃₁,f is +1.32 C/m² for a stretch along (x, y, z) = (0.00, 0.74, 0.67), against −0.90 for one across that. Of the +1.32, −0.01 comes from the electrons with the atoms held, and +1.33 from the atoms' shifts, to which the vibration at 73 cm⁻¹ (75% Ca and 20% O, by kinetic energy) gives +1.48. The harvesting figure e₃₁,f²/ε is up to 9.6 GPa, with the normal along a, where the film's relative permittivity is 20.5.", "In size, the largest longitudinal d is 2.6 pC/N, along a. The largest voltage coefficient g of a plate with electrodes on its faces, which is d over the free crystal's permittivity, both along its normal, is 11.9 mV m/N, along a. The largest shear coefficient of any cut is 35.7 pC/N in size, with the field along (x, y, z) = (0.00, 1.00, 0.07), and the shear in the plane normal to the field. The crystal isn't polar, so an equal pressure on all sides gives no polarisation."]}, "run_times": {"this_property": ["r²SCAN DFPT Γ-point phonons, permittivity and Born charges with their ground state (23 atoms, 36 k-points, further k-points of its own for the field's response): 6.0 min on 4 vCPUs (Intel Xeon Platinum 8488C).", "r²SCAN single point with Berry-phase polarisation, 5 runs (23 atoms, 45 k-points): 25 to 40 s each on 4 vCPUs (Intel Xeon), summing to 2.9 min.", "Together these used 35 vCPU-minutes."]}}